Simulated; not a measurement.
{"formula": "Tc2Ru5Ir", "space_group": "Amm2", "property": "Mössbauer parameters", "of": {"nucleus": "99Ru"}, "method": {"name": "r²SCAN", "program": "dft", "known_error": "In our tests its isomer shifts missed 11 measured ones by 0.06 mm/s on average, of a range of 1.9."}, "notes": ["The parameters are for atoms at rest. Velocities are for the γ ray of 89.4 keV. The coupling is eQVzz, for the excited level's tabulated quadrupole moment Q of +231 mb (Stone, IAEA, INDC(NDS)-0833, 2021). A site's number counts its element's sites in the structure's order.", "The isomer shift is against Ru metal, from the density at the nucleus by a straight line that is fitted to the measured shifts of 11 sites. Four of those are complex ions, which we calculated in salts of our own choice. We haven't compared this nucleus's calculated couplings with measured ones.", "Spin–orbit coupling is left out, which can move the gradients at and beside Ir. In our tests it moved some heavy elements' by next to nothing, and Bi's in Bi₂Se₃ by over half."], "values": {"sites": {"Ru1": {"isomer_shift_mm_per_s": 0.03, "quadrupole_coupling_mm_per_s": -0.18, "Vzz_1e21_V_per_m2": -2.38, "asymmetry": 0.04, "Vzz_axis": "along a"}, "Ru2": {"isomer_shift_mm_per_s": 0.02, "quadrupole_coupling_mm_per_s": -0.17, "Vzz_1e21_V_per_m2": -2.26, "asymmetry": 0.21, "Vzz_axis": "along a"}, "Ru3": {"isomer_shift_mm_per_s": 0.02, "quadrupole_coupling_mm_per_s": -0.17, "Vzz_1e21_V_per_m2": -2.16, "asymmetry": 0.11, "Vzz_axis": "along a"}}, "mean_isomer_shift_mm_per_s": 0.02}, "structure": {"cell": {"a": 4.292, "b": 5.437, "c": 9.399}, "sites": [["Tc", "2a", 0, 0, 0], ["Tc", "2b", 0.5, 0, 0.3308], ["Ru", "2a", 0, 0, 0.4976], ["Ru", "4d", 0, 0.2476, 0.2478], ["Ru", "4e", 0.5, 0.2481, 0.0817], ["Ir", "2b", 0.5, 0, 0.8317]], "relaxed_in": "r²SCAN", "starting_structure": "a guess, made by putting other elements into another crystal's structure, and relaxing or resizing it with learned potentials"}, "ground_state": {"method": "r²SCAN", "program": "dft", "energy_above_hull_meV_per_atom": 0, "magnetic_order": "none"}, "notes_on_the_results": {"notes": ["By Löwdin's projections, Ru1's d orbitals hold 7.21 electrons, and dxy + dx²−y² − (dxz + dyz)/2 − dz² is 0.00, with z along the axis of Vzz; Ru2's d orbitals hold 7.21 electrons, and dxy + dx²−y² − (dxz + dyz)/2 − dz² is +0.02, with z along the axis of Vzz; Ru3's d orbitals hold 7.21 electrons, and dxy + dx²−y² − (dxz + dyz)/2 − dz² is −0.01, with z along the axis of Vzz. These counts move charge from anions to cations, so they compare only between sites with like neighbours, and to about 0.03 electron. A positive imbalance makes Vzz more positive, but uneven p orbitals, which aren't counted, often outweigh it."]}, "run_times": {"this_property": ["r²SCAN single point with electric field gradients, 2 runs (8 atoms): 48 s (3,510 k-points) and 55 s (1,872 k-points) on 16 vCPUs (Intel Xeon).", "r²SCAN single point (8 atoms, 864 k-points): 78 s on 4 vCPUs (Intel Xeon).", "Together these used 33 vCPU-minutes."]}}